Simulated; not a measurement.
{"formula": "In2AsP", "space_group": "R3m", "property": "point defect", "of": {"defect": "C on As's site"}, "method": {"name": "HSE06 supercell at one k-point, with the atoms held where r²SCAN+rVV10 left them after a search in PBEsol, and corrected for its size", "program": "VASP 6.6.1, with our DFT code for the band gap and the permittivities, and pydefect 0.10.1 for the correction", "known_error": "Only two deep acceptors' levels were checked, which were 0.06 and 0.13 eV deeper than measured."}, "notes": ["Only the nearest neighbours are listed, so longer bonds may be left out.", "A shallow level's depth isn't the hybrid's own, since the model takes its mass and permittivity from the study in r²SCAN."], "caution": "Some of these results are doubtful; see the notes after them.", "values": {"host_band_gap_eV": 0.83, "stable_charges": [0, -1], "transition_levels": [{"charges": "0/-1", "above_valence_band_eV": 0.02, "below_conduction_band_eV": 0.81, "kind": "shallow acceptor"}]}, "structure": {"cell": {"a": 4.23, "c": 20.728}, "sites": [["In", "3a", 0, 0, 0], ["In", "3a", 0, 0, 0.4955], ["As", "3a", 0, 0, 0.6224], ["P", "3a", 0, 0, 0.1231]], "relaxed_in": "r²SCAN+rVV10", "starting_structure": "a calculated one from the Alexandria database"}, "ground_state": {"method": "r²SCAN+rVV10", "program": "our DFT code", "energy_above_hull_meV_per_atom": 6, "magnetic_order": "none"}, "notes_on_the_results": {"notes": ["Charges from +1 to −1 were calculated, in a supercell of 48 atoms whose images lie 11.2 Å apart. There, at one mean-value k-point, away from Γ, VASP relaxed eight defect structures with PBEsol, and then, with r²SCAN+rVV10, the best at each charge that the defect held. A relaxation stops, often at its first step in the second functional, once it is predicted to gain under 4 meV more in the first or 8 meV in the second, and that gain is counted. One that runs out of steps may have up to 50 meV left. The size correction (after Kumagai and Oba) uses a static permittivity of 13.9 to 14.0 by axis. Across a direct gap of only 0.54 eV that permittivity may be too large, and so the correction too small.", "VASP then ran HSE06 on two of the defect's structures and on the perfect cell, with the atoms held. Those are the states that were stable in r²SCAN or might become so, and the hybrid hasn't tested any other charge. The valence-band top is the perfect cell's highest level, moved by r²SCAN's step from its k-point to the true top, and the gap of 0.8 eV is HSE06's by our DFT code.", "As the Fermi level rises through the gap, the defect's charge goes from 0 to −1. (0/−1) is shallow: no deeper state of its hole was found, and a hydrogen-like model with a calculated band mass of 0.33 free-electron masses binds it by roughly 0.023 eV. No positive state was found to be stable in the gap.", "Counting from the valence-band top, the study from r²SCAN+rVV10's energies, in the same gap, has (0/−1) shallow, about 0.023 eV from the valence-band top by a hydrogen-like model.", "At a charge of −1, it has 4 In at 2.23 Å, where As had 4 In at 2.61 Å.", "In HSE06 some of the charge is in a band at a charge of 0, so that state is left out.", "These further numbers aren't settled. A state at a charge of 0 isn't counted, since some of the charge is in a band. If it is counted, then by HSE06's own states, at 0 and −1, (0/−1) lies 0.11 eV above the valence-band top. The energy of so spread a hole depends on the cell. At its one k-point, the perfect crystal's highest filled level lies 0.16 eV below the valence-band top, and the hole gains up to 0.10 eV by exchange with itself.", "Another form of this crystal is 4 meV per atom lower, so this one may be unstable to a distortion that this supercell can't hold.", "The remaining notes are on the crystal's structure and ground state.", "At its size, the gap in r²SCAN+rVV10 is typically 20 to 40% too narrow, by our tests, and can be under half the real one."]}, "run_times": {"this_property": ["Our DFT code, r²SCAN single point, 2 runs (4 atoms): 6 s (108 k-points) and 7 s (392 k-points) on 4 vCPUs (AMD EPYC).", "Our DFT code, r²SCAN single point with band energies, 5 runs (4 atoms): from 6 s (242 k-points, bands at 19 k-points) to 13 s (242 k-points, bands at 150 k-points) on 4 vCPUs (AMD EPYC), summing to 38 s.", "Our DFT code, HSE06 single point with band energies (4 atoms, 196 k-points, bands at 2 k-points): 26 s on 16 vCPUs (AMD EPYC).", "Our DFT code, r²SCAN DFPT Γ-point phonons, permittivity and Born charges with their ground state (4 atoms, 392 k-points, further k-points of its own for the field's response): 47 s on 16 vCPUs (AMD EPYC).", "pydefect, finite-size charge corrections, 8 runs: 2 to 3 s each on 4 vCPUs (AMD EPYC), summing to 19 s.", "Its runs, timed or not, include those on the perfect crystal, and the semilocal search for the defect's structures."]}}